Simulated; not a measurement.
{"formula": "Li2GeO3", "space_group": "Cmc2_1", "property": "Pockels effect", "method": {"name": "r²SCAN perturbation theory for χ⁽²⁾, the Raman tensors, the Born charges and the vibrations at Γ, in a clamped cell at 0 K and at low optical frequency", "program": "The DFT code, with our own scripts for combining those by Veithen, Gonze and Ghosez's formula", "known_error": "In our tests on ten bulk crystals with gaps over 1.5 eV in r²SCAN, a main entry was typically 16% from the measured one and 0.6 to 1.3 times it, but three or four times off against films of AlN and GaN, and other entries were rougher."}, "notes": ["r is in Voigt's notation, with x, y and z along a, b and c. Symmetry gives the entries that aren't listed, and all change sign in the inverted crystal.", "Each largest value is over all polarisations of the light and directions of the field. The field's sense, which isn't given, is the one that makes r positive, and its parts' signs follow that.", "A field E changes the refractive index n by −n³rE/2.", "The remaining notes are on the crystal's structure and ground state.", "The gap in r²SCAN is typically 20 to 30% too narrow, by our tests."], "caution": "The crystal's structure or ground state is in some doubt; see the notes after the results.", "structure": {"cell": {"a": 9.583, "b": 5.449, "c": 4.852}, "sites": [["Li", "8b", 0.1755, 0.158, 0], ["Ge", "4a", 0, 0.3209, 0.4912], ["O", "4a", 0, 0.3655, 0.8621], ["O", "8b", 0.1532, 0.1813, 0.3974]], "relaxed_in": "r²SCAN", "starting_structure": "a measured one from the Crystallography Open Database"}, "values": {"largest_r_pm_per_V": 1.83, "largest_n3r_pm_per_V": 9.22, "largest_n3r_over_the_permittivity_along_the_field_pm_per_V": 1.23, "of_the_largest_r": {"light_polarised": "along c", "field": "along c", "electrons_part_pm_per_V": 0.23, "ions_part_pm_per_V": 1.6, "clamped_permittivity_along_the_field": 7.48, "vibrations_that_give_most": [{"frequency_cm-1": 494, "part_pm_per_V": 1.3, "kinetic_energy": "72% on O, 16% on Li and 12% on Ge"}, {"frequency_cm-1": 346, "part_pm_per_V": 0.5, "kinetic_energy": "71% on Li, 17% on O and 12% on Ge"}, {"frequency_cm-1": 266, "part_pm_per_V": -0.49, "kinetic_energy": "38% on O, 32% on Ge and 29% on Li"}]}, "r_pm_per_V": {"r33": 1.83, "r42": -0.58, "r13": 0.2, "r23": -0.14, "r51": -0.07}, "electrons_parts_pm_per_V": {"r33": 0.23, "r42": -0.09, "r13": 0.2, "r23": -0.09, "r51": 0.19}, "ions_parts_pm_per_V": {"r33": 1.6, "r42": -0.49, "r13": 0.0, "r23": -0.05, "r51": -0.26}, "refractive_indices_for_light_polarised": {"along a": 1.68, "along b": 1.679, "along c": 1.715}}, "measured": ["Measured: refractive index 1.73 (orthorhombic, at 589 nm).", "Measured: refractive index 1.73 (orthorhombic, at 589 nm, single value).", "Measured: refractive index 1.7 (at 589 nm)."], "ground_state": {"method": "r²SCAN", "program": "dft", "energy_above_hull_meV_per_atom": 5, "magnetic_order": "none"}, "notes_on_the_results": {"notes": ["The electrons' response keeps r²SCAN's own gap, which is about 4.5 eV on its k-mesh, though a mesh can miss the band edges. The cell is clamped, as above its acoustic resonances, so the part that a piezoelectric strain adds is left out.", "The product n³r is largest for about the same light and field as r.", "The ratio of n³r to the clamped permittivity along the field is largest for about the same light and field as r.", "The remaining notes are on the crystal's structure and ground state.", "The crystal lies 5 meV per atom above another structure of this formula, one built by analogy with a form of Li₂SnO₃, in space group C2/c."]}, "run_times": {"this_property": ["r²SCAN DFPT Raman tensors and χ⁽²⁾ with their ground state (12 atoms, 36 k-points, 80-point k-mesh for the density and further k-points of its own for the field's response): 26 s on 16 vCPUs (Intel Xeon).", "r²SCAN DFPT Γ-point phonons, permittivity and Born charges with their ground state (12 atoms, 96 k-points, further k-points of its own for the field's response): 35 s on 4 vCPUs (AMD EPYC 9R45).", "Together these used 9.3 vCPU-minutes."]}}